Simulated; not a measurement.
{"formula": "Bi2NiGaO6", "space_group": "R3", "property": "band gap and magnetic moments under pressure", "method": {"name": "r²SCAN+U (U = 2.4 eV on Ni), from cells of slightly less and more volume with the shape and atoms relaxed, at 0 K", "program": "dft", "known_error": "In our tests of r²SCAN on nine mostly stiff crystals without moments, the gap's dE/d ln V was on average 1.0 eV from the measured one and its dE/dP 7 meV per GPa, though a soft crystal's error per GPa can be many times that, and those tests say nothing of a magnet's slopes."}, "notes": ["The slopes leave out spin–orbit coupling, which can change them.", "The remaining notes are on the crystal's structure and ground state.", "In our tests on oxides of divalent Mn or Ni, the gap in r²SCAN with a U was mostly too narrow, by up to 1.8 eV.", "r²SCAN+U can choose the wrong magnetic order, or give one to a crystal that really has none."], "caution": "Some of these results are doubtful; see the notes after them.", "values": {"gap_slope_with_pressure_meV_per_GPa": -14.4, "gap_slope_with_log_volume_eV": 1.75, "least_direct_gap_slope_with_log_volume_eV": 0.49, "log_moment_slope_with_log_volume": 0.23, "hydrostatic_bulk_modulus_GPa": 122}, "structure": {"cell": {"a": 5.507, "c": 13.96}, "sites": [["Bi", "3a", 0, 0, 0], ["Bi", "3a", 0, 0, 0.4935], ["Ni", "3a", 0, 0, 0.216], ["Ga", "3a", 0, 0, 0.7169], ["O", "9b", 0.0813, 0.7203, 0.2852], ["O", "9b", 0.0963, 0.3469, 0.7818]], "relaxed_in": "r²SCAN+U (U = 2.4 eV on Ni)", "starting_structure": "a calculated one from the Alexandria database"}, "ground_state": {"method": "r²SCAN+U", "program": "dft", "energy_above_hull_meV_per_atom": 91, "band_gap_eV": 0.39, "band_gap_with_spin_orbit_eV": 0.38, "magnetic_order": "antiferromagnetic", "kind_of_order_is_decided_in_this_method": false}, "notes_on_the_results": {"notes": ["With 1% less and more volume (steps of 0.01 in ln V), and the shape and atoms relaxed, in the same magnetic order, the pressure changes by +1.25 and −1.19 GPa, which is a bulk modulus of 122 GPa. Each 1% of volume changes a by 0.22% and c by 0.56%.", "The r²SCAN+U gap changes by −19 meV when squeezed and by +16 meV when stretched, so dE/d ln V is 1.75 eV and dE/dP is −14.4 meV per GPa.", "The least direct gap changes by −5 meV when squeezed and by +5 meV when stretched, so its dE/d ln V is 0.49 eV and its dE/dP is −4.0 meV per GPa.", "The integral of the spin density's size, which is 0.29 μB per atom, changes by −0.24% when squeezed and by +0.22% when stretched, so d ln m/d ln V is 0.23.", "A slope of under 1 eV in the volume is within the method's error, so even its sign is unsure.", "The remaining notes are on the crystal's structure and ground state.", "The magnetic order is undecided, since the states that were compared may fill their orbitals differently."]}, "run_times": {"this_property": ["r²SCAN+U relaxation in a fixed cell, 9 runs (20 atoms, 168 k-points, spin-polarised): from 42 s (1 step) to 2.3 min (6 steps) on 16 vCPUs (AMD EPYC), summing to 15 min.", "r²SCAN+U single point with band energies, 3 runs (20 atoms, 168 k-points, spin-polarised): from 48 s (bands at 97 k-points) to 74 s (bands at 98 k-points) on 16 vCPUs (AMD EPYC), summing to 2.9 min.", "Together these used 4.8 vCPU-hours."]}}